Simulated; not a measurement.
{"formula": "SrIrIn3", "space_group": "Imma", "property": "Mössbauer parameters", "of": {"nucleus": "193Ir"}, "method": {"name": "r²SCAN", "program": "dft", "known_error": "These runs use's own PAW data, which differ from the ground state's."}, "notes": ["Spin–orbit coupling is left out, which can move the gradients at and beside Ir and In. In our tests it moved some heavy elements' by next to nothing, and Bi's in Bi₂Se₃ by over half."], "values": {"sites": {"Ir": {"isomer_shift_mm_per_s": -0.53, "quadrupole_splitting_mm_per_s": -0.42, "Vzz_1e21_V_per_m2": -2.69, "asymmetry": 0.24, "Vzz_axis": "towards a neighbouring In"}}}, "structure": {"cell": {"a": 7.189, "b": 10.349, "c": 7.35}, "sites": [["Sr", "4e", 0, 0.25, 0.4222], ["Ir", "4a", 0, 0, 0], ["In", "4e", 0, 0.25, 0.9387], ["In", "8g", 0.25, 0.5317, 0.25]], "relaxed_in": "r²SCAN", "starting_structure": "a guess, made by putting other elements into a known structure and scaling its cell"}, "ground_state": {"method": "r²SCAN", "program": "dft", "energy_above_hull_meV_per_atom": 139, "magnetic_order": "none"}, "notes_on_the_results": {"notes": ["The parameters are for atoms at rest. Velocities are for the γ ray of 73 keV. The splitting has the sign of eQVzz, for the ground level's tabulated quadrupole moment Q of +751 mb (Stone, IAEA, INDC(NDS)-0833, 2021).", "By Löwdin's projections in the DFT code, Ir's d orbitals hold 8.25 electrons, and dxy + dx²−y² − (dxz + dyz)/2 − dz² is −0.04, with z along the axis of Vzz. These counts move charge from anions to cations, so they compare only between sites with like neighbours, and to about 0.03 electron. A positive imbalance makes Vzz more positive, but uneven p orbitals, which aren't counted, often outweigh it.", "The isomer shift is against Ir metal, from the density at the nucleus by a straight line that is fitted to the measured shifts of 7 sites. So few sites make the known error itself unsure, and five of them are complex ions, which we calculated in salts of our own choice.", "The remaining notes are on the crystal's structure and ground state.", "Another structure of this formula, one from Alexandria in space group Pnma, lies 120 meV per atom below the crystal."]}, "run_times": {"this_property": ["r²SCAN single point with electric field gradients (10 atoms, 1,536 k-points): 59 s on 4 vCPUs (Intel Xeon).", "r²SCAN single point with electric field gradients on a coarser k-mesh as a check (10 atoms, 9×9×9 k-mesh): 38 s on 4 vCPUs (Intel Xeon).", "r²SCAN single point (10 atoms, 7×7×7 k-mesh): 51 s on 4 vCPUs (Intel Xeon).", "Together these used 9.9 vCPU-minutes."]}}